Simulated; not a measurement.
{"formula": "HoErNCl3", "space_group": "C2/m", "property": "band gap", "method": {"name": "HSE06, without phonons or spin–orbit coupling", "program": "our DFT code", "known_error": "In our tests on six semiconductors with 4f electrons in the core, HSE06's gap was narrower than the measured one, mostly an edge of absorption, by 0.35 eV on average and by up to 0.6."}, "notes": ["Real 4f levels can lie within the gap, and absorb light below it.", "Coordinates of k are in the reciprocal axes of the conventional cell.", "The remaining notes are on the crystal's structure and ground state.", "Ho and Er are calculated as trivalent, with their 4f electrons held in the core, so those moments and levels are left out. Their PAW files are pslibrary's, regenerated with an added f projector that was set by agreement with VASP."], "caution": "The crystal's structure or ground state is in some doubt; see the notes after the results.", "values": {"band_gap_eV": 3.07, "gap_type": "indirect", "valence_top_at": "zone-boundary point k = (0.5, 0.5, 0)", "conduction_bottom_at": "zone-boundary point k = (1, 0, 0)", "least_direct_gap_eV": 3.8, "least_direct_gap_at": "zone-boundary point k = (1, 0, 0)"}, "structure": {"cell": {"a": 15.334, "b": 3.768, "c": 10.279, "beta": 119.35}, "sites": [["Ho", "4i", 0.1367, 0, 0.2937], ["Er", "4i", 0.4117, 0, 0.0482], ["N", "4i", 0.4241, 0, 0.8432], ["Cl", "4i", 0.0529, 0, 0.743], ["Cl", "4i", 0.2272, 0, 0.1138], ["Cl", "4i", 0.3387, 0, 0.4838]], "relaxed_in": "r²SCAN+rVV10", "starting_structure": "a calculated one from the Open Quantum Materials Database"}, "ground_state": {"method": "r²SCAN+rVV10", "program": "our DFT code", "energy_above_hull_meV_per_atom": 1, "band_gap_eV": 2.31, "magnetic_order_without_4f_moments": "none"}, "notes_on_the_results": {"notes": ["The remaining notes are on the crystal's structure and ground state.", "The crystal's strongest bonds, judged by their lengths, formed layers before its relaxation, and now form a three-dimensional network."]}, "run_times": {"this_property": ["Our DFT code, HSE06 single point with band energies (12 atoms, 48 k-points, bands at 4 k-points): 3.9 min on 16 vCPUs (Intel Xeon)."]}}